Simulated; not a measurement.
{"formula": "Cs2AcBiSe4", "space_group": "P2/m", "property": "spin–orbit splittings at the band edges", "method": {"name": "r²SCAN with spin–orbit coupling", "program": "dft", "known_error": "In our tests on 11 semiconductors with no atom heavier than tellurium, r²SCAN's split-off energies were typically 5% under the measured ones (in Carrier and Wei, arXiv:cond-mat/0403409), while its gaps are usually too narrow, and its spin splittings have had only one test against measurement (Sakano et al., arXiv:1205.3005)."}, "notes": ["The bands, and so the gap, were made self-consistent with spin–orbit coupling, with no atom moved.", "The crystal has an inversion, which with time reversal keeps every level twofold, so no band's spins are split.", "Coordinates of k are in the reciprocal axes of the conventional cell.", "The remaining notes are on the crystal's structure and ground state.", "Without spin–orbit coupling, the gap in r²SCAN+rVV10 of a compound of Pb, Bi or Po can be far wider than the real one, as it is in PbTe and Bi₂Te₃.", "With spin–orbit coupling a gap in r²SCAN+rVV10 is usually too narrow, so it needn't be nearer the real one than the gap without."], "structure": {"cell": {"a": 7.698, "b": 4.462, "c": 8.745, "beta": 107.14}, "sites": [["Cs", "1a", 0, 0, 0], ["Cs", "1e", 0.5, 0.5, 0], ["Bi", "1f", 0, 0.5, 0.5], ["Ac", "1g", 0.5, 0, 0.5], ["Se", "2m", 0.2212, 0, 0.6947], ["Se", "2n", 0.2563, 0.5, 0.3011]], "relaxed_in": "r²SCAN+rVV10", "starting_structure": "a calculated one from the Alexandria database"}, "values": {"r²SCAN_gap_without_the_coupling_eV": 1.99, "r²SCAN_gap_with_the_coupling_eV": 1.53, "valence_top_at": "zone-boundary point k = (0, 0.5, 0.5)", "conduction_bottom_at": "zone-boundary point k = (0, 0, 0.5)", "valence_spin_splitting_meV": 0, "valence_spin_splitting_coefficient_α_eV_Å": 0, "conduction_spin_splitting_meV": 0, "conduction_spin_splitting_coefficient_α_eV_Å": 0}, "ground_state": {"method": "r²SCAN+rVV10", "program": "dft", "energy_above_hull_meV_per_atom": 11, "magnetic_order": "none"}, "notes_on_the_results": {"notes": ["Without the coupling, the conduction edge at the zone-boundary point k = (0, 0, 0.5) has three levels within 1.28 eV. With it, the second pair of levels there lies 1.49 eV higher than the first, and the third 1.86 eV higher. The closest fit to one threefold level has a split-off energy of 1.16 eV. That doesn't count as a value, since they may be unrelated f levels of Ac.", "Without the coupling, the valence edge isn't a threefold level that lies clear of the other bands, so it gets no split-off energy."]}, "run_times": {"this_property": ["r²SCAN single point, 2 runs (8 atoms): 14 s (32 k-points) and 34 s (140 k-points) on 4 vCPUs (Intel Xeon).", "r²SCAN single point with band energies (8 atoms, 32 k-points, bands at 97 k-points): 11 s on 16 vCPUs (Intel Xeon).", "r²SCAN single point with band energies, 2 runs (8 atoms, 32 k-points): 15 s (bands at 8 k-points) and 22 s (bands at 34 k-points) on 4 vCPUs (Intel Xeon).", "r²SCAN+SOC single point with band energies (8 atoms, 32 k-points, with a search for the band edges over many further k-points): 2.3 min on 16 vCPUs (AMD EPYC).", "Together these used 46 vCPU-minutes."]}}